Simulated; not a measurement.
{"formula": "CrRh", "space_group": "Pmma", "property": "altermagnetism and spin splitting", "method": {"name": "r²SCAN", "program": "dft", "known_error": "Its classing of a given order agreed with a second analysis for all 137 antiferromagnets in our tests, so it is as sure as the calculated order and structure."}, "notes": ["In the calculated order, spins are opposed in half of the Cr–Cr pairs at 2.71 Å and in all at 2.74 Å. The real crystal's pattern can be another.", "The remaining notes are on the crystal's structure and ground state.", "r²SCAN can give a metal moments that are too large, or that the real one lacks, and can choose the wrong order.", "r²SCAN's large moments on Cr made several metals' volumes over 5% too large in our tests."], "caution": "The crystal's structure or ground state is in some doubt; see the notes after the results.", "structure": {"cell": {"a": 4.297, "b": 2.736, "c": 4.591}, "sites": [["Cr", "2e", 0.25, 0, 0.1794], ["Rh", "2f", 0.25, 0.5, 0.6856]], "relaxed_in": "r²SCAN", "starting_structure": "a calculated one from the Alexandria database"}, "values": {"is_altermagnet": false, "largest_spin_moment_within_a_sphere_μB": 2.76}, "ground_state": {"method": "r²SCAN", "program": "dft", "energy_above_hull_meV_per_atom": 0, "magnetic_order": "antiferromagnetic"}, "notes_on_the_results": {"notes": ["It isn't an altermagnet, since a translation takes one spin's atoms to the other's, which makes the two spins' bands the same at every k-point. None of the orders that were searched is one.", "The remaining notes are on the crystal's structure and ground state.", "In its magnetic order, a distortion strains the crystal by up to 0.7% and shifts atoms by up to 0.04 Å, which is averaged out in the structure that is given."]}}